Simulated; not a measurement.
{"material": "amorphous Si₀.₈In₀.₂O₁.₉ on Si", "family": "amorphous insulators on silicon, germanium and other cubic channels", "design": {"channel": "Si", "host": "Si", "guest": "In", "share": 0.2, "nitrogen": 0}, "what": "one periodic stack of amorphous Si₀.₈In₀.₂O₁.₉ and Si(001), with two interfaces", "formula": "In8O92Si120", "method": "A stack is periodic, with two abrupt interfaces on Si(001), and has no native oxide, interlayer, hydrogen or fixed charge. The insulator has just enough extra anions to take the electrons of the faces' cut bonds. The insulator was melted and quenched between the faces by the learned potential PET-MAD, with every mass set to 25 u, under restraints that keep the channel whole, its back bonds free of anions, the anions apart and the film unpolarised. Then r²SCAN relaxed it for up to about eight steps at one k-point, with the channel's inner planes held, and lined up the two sides by the potentials at their atoms. The insulator's edges are medians over 6 cells of the glass alone, which PET-MAD quenched and r²SCAN relaxed. They are from PBE0 with 1/ε∞ of exact exchange, in one snapshot of PET-MAD's zero-point and 300 K vibrations. The channel's edges are HSE06's at r²SCAN's lattice, with the valence edge raised as spin–orbit coupling raises r²SCAN's. The code is our DFT code, but for the channel's lattice and spin–orbit shift and the glass's ε∞, which are VASP's.", "check_against_measurements": {"summary": "This method failed its check, against internal photoemission from one group on 12 channels and photoemission from seven groups on silicon. Between channels, a change in the insulator's conduction edge over the channel's valence edge was 0.68 eV off (root mean square), where 0.5 was allowed and predicting no change gives 0.70. A change of insulator was 0.69 eV off for electrons, against 0.64, and 0.87 for holes, against 0.92. Without silica, both were about twice as far off as predicting no change. Against internal photoemission, the conduction edges of insulators other than silica lay 0.5 eV too low on silicon, on average, and 0.5 eV too high on germanium. Barriers for holes were 0.7 eV too high on average, and Al₂O₃'s and HfO₂'s on silicon 0.9 to 2.3 eV too high. Nine of the alloy channels weren't compared, SiGe among them. The channel's gap, which the barrier for electrons subtracts, is unchecked, as are the density, the permittivity and the bonds.", "properties": {}}, "caveats": ["The potential feels no long-range field, and it sets where the ions near the interface end up, and so the interface's dipole. Melting eight pairs again in r²SCAN moved their mean barriers by up to 0.7 eV, and the standard errors leave that out.", "A stack has a gap if r²SCAN gives it over 0.3 eV at its one k-point. The others are averaged in, and the mean is unsound if they are the majority.", "By our own rule, a cell is partly crystallised if its cations' strongest Bragg peak is over half a perfect crystal's. Glassy ones have 0.15 to 0.4 of it, and some lie between.", "The hybrid's gaps of these glasses can miss those of real films by about 2 eV either way. Silica's is 9.9 eV against a measured 8.9 (Afanas'ev and Stesmans, 2000)."], "against_photoemission": "This very pair wasn't compared. In the check's SiO₂ on Si, the insulator's conduction edge over the channel's valence edge is 0.11 eV below the median of 3 series of measurements (whose values span 0.2 eV), and the barrier for holes is 1.13 eV above the median of 5 series of measurements (whose values span 0.5 eV). This design may miss by another amount.", "this_stack": {"electron_barrier_ev": 1.37, "hole_barrier_ev": 4.605, "r2scan_gap_at_one_k_point_ev": 0.562}, "mean_of_all_stacks": {"electron_barrier_ev": null, "hole_barrier_ev": null, "percent_with_a_gap": 20.0}, "partly_crystallised": false, "strongest_bragg_peak_of_the_cations": 0.16, "mean_atom_of_the_channel_faces": {"bonds_to_insulator_anions": 2.25, "bonds_to_insulator_cations": 0.0, "bonds_along_the_face": 0.0, "share_with_under_four_bonds": 0.0}, "largest_force_left_ev_angstrom": 0.11, "quench_ps": 14.4, "structure_from_learned_potential": {"lattice_angstrom": [[10.88, 0.0, 0.0], [0.0, 10.88, 0.0], [0.0, 0.0, 31.627]], "sites_fractional": [["Si", 0.0071, 0.9321, 0.4487], ["Si", 0.2812, 0.2704, 0.4204], ["Si", 0.0167, 0.5134, 0.431], ["Si", 0.1832, 0.7416, 0.4519], ["Si", 0.5136, 0.0277, 0.4296], ["Si", 0.7354, 0.2177, 0.4316], ["Si", 0.4696, 0.4891, 0.4255], ["Si", 0.7617, 0.7848, 0.4344], ["Si", 0.122, 0.3756, 0.386], ["Si", 0.3877, 0.1296, 0.3805], ["Si", 0.1339, 0.8715, 0.3893], ["Si", 0.3622, 0.6318, 0.3852], ["Si", 0.6294, 0.3756, 0.3897], ["Si", 0.8752, 0.1197, 0.3862], ["Si", 0.619, 0.878, 0.3885], ["Si", 0.8718, 0.631, 0.392], ["Si", 0.9976, 0.2475, 0.3445], ["Si", 0.2521, 1.0, 0.3444], ["Si", 0.9998, 0.751, 0.3461], ["Si", 0.2476, 0.501, 0.343], ["Si", 0.5108, 0.2583, 0.3417], ["Si", 0.7486, 0.9981, 0.3442], ["Si", 0.4977, 0.7495, 0.345], ["Si", 0.7523, 0.5031, 0.3465], ["Si", 0.125, 0.125, 0.301], ["Si", 0.375, 0.375, 0.301], ["Si", 0.125, 0.625, 0.301], ["Si", 0.375, 0.875, 0.301], ["Si", 0.625, 0.125, 0.301], ["Si", 0.875, 0.375, 0.301], ["Si", 0.625, 0.625, 0.301], ["Si", 0.875, 0.875, 0.301], ["Si", 0.0, 0.0, 0.258], ["Si", 0.25, 0.25, 0.258], ["Si", 0.0, 0.5, 0.258], ["Si", 0.25, 0.75, 0.258], ["Si", 0.5, 0.0, 0.258], ["Si", 0.75, 0.25, 0.258], ["Si", 0.5, 0.5, 0.258], ["Si", 0.75, 0.75, 0.258], ["Si", 0.125, 0.375, 0.215], ["Si", 0.375, 0.125, 0.215], ["Si", 0.125, 0.875, 0.215], ["Si", 0.375, 0.625, 0.215], ["Si", 0.625, 0.375, 0.215], ["Si", 0.875, 0.125, 0.215], ["Si", 0.625, 0.875, 0.215], ["Si", 0.875, 0.625, 0.215], ["Si", 0.0, 0.25, 0.172], ["Si", 0.25, 0.0, 0.172], ["Si", 0.0, 0.75, 0.172], ["Si", 0.25, 0.5, 0.172], ["Si", 0.5, 0.25, 0.172], ["Si", 0.75, 0.0, 0.172], ["Si", 0.5, 0.75, 0.172], ["Si", 0.75, 0.5, 0.172], ["Si", 0.125, 0.125, 0.129], ["Si", 0.375, 0.375, 0.129], ["Si", 0.125, 0.625, 0.129], ["Si", 0.375, 0.875, 0.129], ["Si", 0.625, 0.125, 0.129], ["Si", 0.875, 0.375, 0.129], ["Si", 0.625, 0.625, 0.129], ["Si", 0.875, 0.875, 0.129], ["Si", 0.0079, 0.9968, 0.0837], ["Si", 0.2483, 0.2465, 0.0857], ["Si", 0.9977, 0.5, 0.0864], ["Si", 0.2471, 0.7504, 0.0848], ["Si", 0.5002, 0.001, 0.0848], ["Si", 0.753, 0.2474, 0.0847], ["Si", 0.498, 0.501, 0.0877], ["Si", 0.7443, 0.7524, 0.0867], ["Si", 0.1427, 0.3938, 0.047], ["Si", 0.3661, 0.1166, 0.0417], ["Si", 0.1252, 0.8662, 0.0371], ["Si", 0.3816, 0.6307, 0.0443], ["Si", 0.6135, 0.3677, 0.0462], ["Si", 0.8857, 0.1259, 0.0412], ["Si", 0.6182, 0.8696, 0.0412], ["Si", 0.8605, 0.6154, 0.0461], ["Si", 0.9801, 0.1993, 0.9776], ["Si", 0.2832, 0.9638, 0.9944], ["Si", 0.9685, 0.7449, 0.0023], ["Si", 0.2816, 0.4911, 0.0013], ["Si", 0.4684, 0.267, 0.0027], ["Si", 0.7757, 0.9693, 0.0038], ["Si", 0.4977, 0.7415, 0.9926], ["Si", 0.7049, 0.5177, 0.0049], ["O", 0.2733, 0.3497, 0.9066], ["O", 0.5206, 0.1942, 0.962], ["In", 0.0869, 0.2233, 0.7274], ["O", 0.9035, 0.2528, 0.6208], ["Si", 0.8434, 0.3878, 0.4992], ["Si", 0.7838, 0.3558, 0.9252], ["O", 0.4329, 0.7598, 0.8621], ["O", 0.7354, 0.0257, 0.9586], ["O", 0.6265, 0.4219, 0.8304], ["O", 0.3363, 0.855, 0.5789], ["Si", 0.7658, 0.4909, 0.7039], ["Si", 0.11, 0.6911, 0.7904], ["O", 0.006, 0.9396, 0.5559], ["Si", 0.1151, 0.0503, 0.921], ["Si", 0.1379, 0.3163, 0.9208], ["O", 0.55, 0.1064, 0.7004], ["Si", 0.8973, 0.5094, 0.7856], ["O", 0.867, 0.8508, 0.9853], ["O", 0.4744, 0.5912, 0.7808], ["Si", 0.3789, 0.3712, 0.8711], ["O", 0.1156, 0.2709, 0.971], ["O", 0.9543, 0.4483, 0.4722], ["Si", 0.3869, 0.3356, 0.5438], ["O", 0.0576, 0.7914, 0.8233], ["Si", 0.2912, 0.0227, 0.7801], ["O", 0.2525, 0.3286, 0.5185], ["O", 0.4997, 0.3436, 0.8985], ["O", 0.4314, 0.9864, 0.4689], ["O", 0.4544, 0.2999, 0.6628], ["Si", 0.7165, 0.5178, 0.8536], ["Si", 0.6771, 0.7704, 0.5323], ["O", 0.9019, 0.7916, 0.8867], ["O", 0.7699, 0.848, 0.6924], ["O", 0.3665, 0.2785, 0.8319], ["O", 0.8693, 0.9369, 0.624], ["O", 0.0927, 0.7466, 0.7425], ["O", 0.2372, 0.4216, 0.6589], ["Si", 0.1286, 0.8661, 0.7127], ["In", 0.4406, 0.9461, 0.8613], ["O", 0.2261, 0.5623, 0.9602], ["O", 0.0356, 0.5615, 0.7924], ["O", 0.285, 0.9629, 0.8258], ["In", 0.6939, 0.3052, 0.7885], ["O", 0.8329, 0.1001, 0.6823], ["Si", 0.5364, 0.1246, 0.7507], ["O", 0.5786, 0.6996, 0.7158], ["O", 0.2063, 0.0628, 0.5283], ["O", 0.2002, 0.817, 0.6718], ["O", 0.2425, 0.1658, 0.78], ["O", 0.8656, 0.8912, 0.4413], ["O", 0.3757, 0.3799, 0.9888], ["O", 0.6178, 0.6353, 0.9998], ["O", 0.5044, 0.4182, 0.5322], ["O", 0.7059, 0.763, 0.4818], ["O", 0.344, 0.3702, 0.5905], ["Si", 0.0546, 0.0551, 0.5296], ["Si", 0.9194, 0.8516, 0.5853], ["In", 0.5032, 0.9063, 0.6073], ["O", 0.7031, 0.24, 0.9094], ["O", 0.6253, 0.1218, 0.4441], ["O", 0.8979, 0.2875, 0.9482], ["Si", 0.3543, 0.3818, 0.688], ["O", 0.8757, 0.3631, 0.7875], ["In", 0.1953, 0.7632, 0.609], ["O", 0.4817, 0.262, 0.7634], ["O", 0.8703, 0.5463, 0.7353], ["O", 0.6194, 0.8569, 0.8923], ["O", 0.0934, 0.3791, 0.5939], ["O", 0.5221, 0.5602, 0.4672], ["O", 0.7247, 0.4753, 0.4982], ["Si", 0.1032, 0.5856, 0.9318], ["O", 0.0639, 0.448, 0.9151], ["O", 0.2905, 0.3002, 0.7243], ["Si", 0.5566, 0.2121, 0.9122], ["O", 0.0934, 0.9347, 0.8905], ["O", 0.2425, 0.1749, 0.4581], ["O", 0.6421, 0.4709, 0.7332], ["O", 0.5713, 0.8729, 0.5435], ["O", 0.4932, 0.7073, 0.9417], ["In", 0.7852, 0.8976, 0.9165], ["O", 0.8052, 0.5818, 0.8177], ["Si", 0.2773, 0.1813, 0.5075], ["O", 0.7462, 0.6022, 0.6698], ["Si", 0.8022, 0.2291, 0.6572], ["O", 0.0079, 0.746, 0.6027], ["O", 0.5166, 0.0997, 0.8835], ["O", 0.4142, 0.1898, 0.5301], ["Si", 0.0441, 0.8009, 0.8742], ["O", 0.0048, 0.6524, 0.9634], ["O", 0.0015, 0.0634, 0.9552], ["In", 0.042, 0.5901, 0.6785], ["O", 0.388, 0.8617, 0.9869], ["O", 0.3766, 0.3758, 0.4388], ["O", 0.0763, 0.8231, 0.4766], ["O", 0.2523, 0.6659, 0.8004], ["O", 0.6106, 0.6385, 0.5422], ["O", 0.127, 0.6038, 0.4473], ["Si", 0.9765, 0.299, 0.5792], ["O", 0.3041, 0.7411, 0.4804], ["Si", 0.3352, 0.2917, 0.7795], ["Si", 0.5242, 0.5704, 0.7337], ["O", 0.6031, 0.7779, 0.6363], ["O", 0.0154, 0.1806, 0.5519], ["O", 0.7287, 0.448, 0.9604], ["O", 0.6666, 0.2167, 0.6374], ["O", 0.0068, 0.0495, 0.481], ["O", 0.8112, 0.4437, 0.8852], ["O", 0.804, 0.3554, 0.6865], ["O", 0.2085, 0.9585, 0.7426], ["O", 0.1214, 0.6847, 0.8942], ["Si", 0.2231, 0.4431, 0.6079], ["O", 0.8009, 0.2619, 0.4757], ["O", 0.885, 0.3734, 0.5479], ["O", 0.9987, 0.932, 0.6984], ["O", 0.1113, 0.1837, 0.8964], ["O", 0.4394, 0.0223, 0.7678], ["O", 0.2904, 0.4367, 0.7827], ["Si", 0.8665, 0.9537, 0.6751], ["O", 0.4711, 0.0809, 0.6224], ["O", 0.229, 0.5844, 0.5965], ["O", 0.4208, 0.5088, 0.7036], ["O", 0.3736, 0.5136, 0.855], ["O", 0.8017, 0.7994, 0.5584], ["O", 0.2398, 0.0232, 0.9483], ["In", 0.3879, 0.8699, 0.516], ["Si", 0.5437, 0.7257, 0.894], ["Si", 0.6745, 0.7374, 0.6779], ["O", 0.6699, 0.1276, 0.773], ["Si", 0.3489, 0.5552, 0.8065], ["O", 0.6372, 0.6171, 0.8798], ["Si", 0.5898, 0.5222, 0.5109], ["Si", 0.5317, 0.175, 0.6551]]}, "structure_after_r2scan": {"lattice_angstrom": [[10.88, 0.0, 0.0], [0.0, 10.88, 0.0], [0.0, 0.0, 31.627]], "sites_fractional": [["Si", 0.0045, 0.935, 0.4481], ["Si", 0.2799, 0.272, 0.4206], ["Si", 0.015, 0.5153, 0.4307], ["Si", 0.1801, 0.7444, 0.4515], ["Si", 0.5135, 0.0293, 0.4293], ["Si", 0.736, 0.2166, 0.4314], ["Si", 0.4686, 0.4879, 0.4258], ["Si", 0.7608, 0.7846, 0.4338], ["Si", 0.1203, 0.3761, 0.3867], ["Si", 0.3864, 0.1314, 0.381], ["Si", 0.1323, 0.8742, 0.3884], ["Si", 0.3624, 0.6326, 0.3856], ["Si", 0.6295, 0.3756, 0.3893], ["Si", 0.8802, 0.1169, 0.3873], ["Si", 0.6179, 0.8781, 0.3888], ["Si", 0.8707, 0.632, 0.3921], ["Si", 0.9977, 0.2475, 0.3445], ["Si", 0.2527, 0.0012, 0.3442], ["Si", 0.9994, 0.7513, 0.346], ["Si", 0.247, 0.5003, 0.3434], ["Si", 0.5101, 0.2578, 0.3417], ["Si", 0.749, 0.9983, 0.3447], ["Si", 0.4979, 0.7499, 0.3448], ["Si", 0.7526, 0.5033, 0.3462], ["Si", 0.125, 0.125, 0.301], ["Si", 0.375, 0.375, 0.301], ["Si", 0.125, 0.625, 0.301], ["Si", 0.375, 0.875, 0.301], ["Si", 0.625, 0.125, 0.301], ["Si", 0.875, 0.375, 0.301], ["Si", 0.625, 0.625, 0.301], ["Si", 0.875, 0.875, 0.301], ["Si", 0.0, 0.0, 0.258], ["Si", 0.25, 0.25, 0.258], ["Si", 0.0, 0.5, 0.258], ["Si", 0.25, 0.75, 0.258], ["Si", 0.5, 0.0, 0.258], ["Si", 0.75, 0.25, 0.258], ["Si", 0.5, 0.5, 0.258], ["Si", 0.75, 0.75, 0.258], ["Si", 0.125, 0.375, 0.215], ["Si", 0.375, 0.125, 0.215], ["Si", 0.125, 0.875, 0.215], ["Si", 0.375, 0.625, 0.215], ["Si", 0.625, 0.375, 0.215], ["Si", 0.875, 0.125, 0.215], ["Si", 0.625, 0.875, 0.215], ["Si", 0.875, 0.625, 0.215], ["Si", 0.0, 0.25, 0.172], ["Si", 0.25, 0.0, 0.172], ["Si", 0.0, 0.75, 0.172], ["Si", 0.25, 0.5, 0.172], ["Si", 0.5, 0.25, 0.172], ["Si", 0.75, 0.0, 0.172], ["Si", 0.5, 0.75, 0.172], ["Si", 0.75, 0.5, 0.172], ["Si", 0.125, 0.125, 0.129], ["Si", 0.375, 0.375, 0.129], ["Si", 0.125, 0.625, 0.129], ["Si", 0.375, 0.875, 0.129], ["Si", 0.625, 0.125, 0.129], ["Si", 0.875, 0.375, 0.129], ["Si", 0.625, 0.625, 0.129], ["Si", 0.875, 0.875, 0.129], ["Si", 0.0087, 0.9974, 0.0833], ["Si", 0.2484, 0.2448, 0.085], ["Si", 0.9945, 0.5004, 0.0852], ["Si", 0.2482, 0.7494, 0.0848], ["Si", 0.4999, 0.002, 0.0851], ["Si", 0.7528, 0.2474, 0.0854], ["Si", 0.4966, 0.5033, 0.0879], ["Si", 0.7461, 0.7508, 0.0875], ["Si", 0.1493, 0.4011, 0.0469], ["Si", 0.3678, 0.1165, 0.0404], ["Si", 0.1276, 0.8662, 0.0368], ["Si", 0.3888, 0.6398, 0.0438], ["Si", 0.6141, 0.3685, 0.0477], ["Si", 0.8847, 0.1282, 0.0414], ["Si", 0.6281, 0.877, 0.0432], ["Si", 0.8569, 0.616, 0.0446], ["Si", 0.9773, 0.2004, 0.9785], ["Si", 0.2882, 0.9595, 0.994], ["Si", 0.9683, 0.7483, 0.0033], ["Si", 0.2887, 0.4996, 0.0016], ["Si", 0.4701, 0.2721, 0.0041], ["Si", 0.7799, 0.9729, 0.0029], ["Si", 0.5194, 0.7589, 0.9935], ["Si", 0.6991, 0.5152, 0.0045], ["O", 0.2705, 0.3519, 0.9083], ["O", 0.5281, 0.2036, 0.9635], ["In", 0.0884, 0.227, 0.7274], ["O", 0.9014, 0.2571, 0.6213], ["Si", 0.8428, 0.3883, 0.4988], ["Si", 0.7822, 0.3543, 0.9245], ["O", 0.415, 0.7644, 0.8801], ["O", 0.7295, 0.0235, 0.9578], ["O", 0.6208, 0.4252, 0.831], ["O", 0.3358, 0.8544, 0.5786], ["Si", 0.7599, 0.4903, 0.705], ["Si", 0.1019, 0.6933, 0.792], ["O", 0.0081, 0.9365, 0.5564], ["Si", 0.115, 0.0502, 0.9226], ["Si", 0.1354, 0.3193, 0.923], ["O", 0.5603, 0.1168, 0.7014], ["Si", 0.891, 0.5105, 0.787], ["O", 0.8685, 0.8537, 0.9858], ["O", 0.4654, 0.5937, 0.7808], ["Si", 0.3738, 0.3725, 0.872], ["O", 0.1111, 0.2777, 0.9738], ["O", 0.952, 0.451, 0.472], ["Si", 0.3847, 0.3367, 0.5441], ["O", 0.0501, 0.7934, 0.825], ["Si", 0.2903, 0.0199, 0.7782], ["O", 0.2504, 0.3285, 0.5191], ["O", 0.4961, 0.3462, 0.8987], ["O", 0.4311, 0.9909, 0.4693], ["O", 0.4539, 0.301, 0.6627], ["Si", 0.7106, 0.5212, 0.8543], ["Si", 0.6759, 0.7703, 0.5317], ["O", 0.8965, 0.796, 0.8902], ["O", 0.7645, 0.8494, 0.6921], ["O", 0.3587, 0.2786, 0.8333], ["O", 0.8658, 0.9359, 0.6235], ["O", 0.0847, 0.7483, 0.7441], ["O", 0.2342, 0.4171, 0.6596], ["Si", 0.1213, 0.864, 0.7131], ["In", 0.4337, 0.9469, 0.8633], ["O", 0.2307, 0.567, 0.9599], ["O", 0.0284, 0.5634, 0.7945], ["O", 0.2896, 0.9541, 0.823], ["In", 0.6943, 0.298, 0.7943], ["O", 0.829, 0.1007, 0.6812], ["Si", 0.5363, 0.126, 0.7514], ["O", 0.5726, 0.7009, 0.7159], ["O", 0.206, 0.0622, 0.5284], ["O", 0.1905, 0.8099, 0.6723], ["O", 0.2412, 0.1628, 0.7805], ["O", 0.863, 0.8915, 0.4421], ["O", 0.379, 0.3853, 0.9889], ["O", 0.599, 0.6205, 0.9954], ["O", 0.5024, 0.4192, 0.5329], ["O", 0.7034, 0.7615, 0.4813], ["O", 0.3423, 0.3733, 0.5908], ["Si", 0.0543, 0.0534, 0.5299], ["Si", 0.9175, 0.8505, 0.585], ["In", 0.5034, 0.9063, 0.6063], ["O", 0.7003, 0.2412, 0.9066], ["O", 0.6259, 0.122, 0.4445], ["O", 0.8965, 0.2828, 0.9462], ["Si", 0.3527, 0.3804, 0.6883], ["O", 0.8719, 0.3639, 0.7908], ["In", 0.1931, 0.7663, 0.6084], ["O", 0.4803, 0.2609, 0.766], ["O", 0.8653, 0.5426, 0.7366], ["O", 0.6253, 0.8622, 0.8698], ["O", 0.0922, 0.3778, 0.5943], ["O", 0.5214, 0.5588, 0.4675], ["O", 0.7238, 0.475, 0.4997], ["Si", 0.1043, 0.5892, 0.933], ["O", 0.0625, 0.4514, 0.9171], ["O", 0.2926, 0.2955, 0.7246], ["Si", 0.5541, 0.2157, 0.9131], ["O", 0.091, 0.9377, 0.891], ["O", 0.2419, 0.1759, 0.4585], ["O", 0.6359, 0.4733, 0.7338], ["O", 0.571, 0.8738, 0.5433], ["O", 0.5807, 0.7791, 0.9433], ["In", 0.7613, 0.8952, 0.9143], ["O", 0.7977, 0.5853, 0.8181], ["Si", 0.2767, 0.1815, 0.5077], ["O", 0.7428, 0.603, 0.671], ["Si", 0.7985, 0.2306, 0.6566], ["O", 0.0049, 0.7447, 0.6037], ["O", 0.5057, 0.1008, 0.8872], ["O", 0.4127, 0.1907, 0.5313], ["Si", 0.037, 0.8038, 0.876], ["O", 0.0073, 0.6541, 0.9651], ["O", 0.0057, 0.0641, 0.9579], ["In", 0.0305, 0.5974, 0.6733], ["O", 0.3954, 0.8594, 0.9836], ["O", 0.3749, 0.3763, 0.4402], ["O", 0.0728, 0.8252, 0.4763], ["O", 0.2446, 0.6649, 0.8012], ["O", 0.6082, 0.6395, 0.5423], ["O", 0.1245, 0.6057, 0.4472], ["Si", 0.9756, 0.2979, 0.5793], ["O", 0.3007, 0.7431, 0.4804], ["Si", 0.3332, 0.2892, 0.7806], ["Si", 0.5188, 0.5715, 0.7341], ["O", 0.599, 0.7764, 0.6363], ["O", 0.0152, 0.1763, 0.554], ["O", 0.7278, 0.4419, 0.9609], ["O", 0.6646, 0.2176, 0.6353], ["O", 0.0042, 0.0504, 0.4817], ["O", 0.8067, 0.4472, 0.8854], ["O", 0.7959, 0.3548, 0.687], ["O", 0.2032, 0.959, 0.7413], ["O", 0.1167, 0.6876, 0.895], ["Si", 0.2206, 0.4425, 0.6088], ["O", 0.8004, 0.2625, 0.4755], ["O", 0.887, 0.3717, 0.5472], ["O", 0.9931, 0.9313, 0.698], ["O", 0.1105, 0.1857, 0.8992], ["O", 0.4351, 0.0222, 0.7632], ["O", 0.2843, 0.4336, 0.7824], ["Si", 0.8617, 0.954, 0.6745], ["O", 0.4682, 0.0777, 0.6253], ["O", 0.2229, 0.5852, 0.5994], ["O", 0.4157, 0.5087, 0.704], ["O", 0.3664, 0.5136, 0.8546], ["O", 0.8009, 0.799, 0.5579], ["O", 0.2421, 0.0205, 0.9483], ["In", 0.3866, 0.8714, 0.5149], ["Si", 0.5556, 0.7436, 0.893], ["Si", 0.6697, 0.7375, 0.6782], ["O", 0.6657, 0.1235, 0.7766], ["Si", 0.3405, 0.5531, 0.8061], ["O", 0.629, 0.6192, 0.8808], ["Si", 0.5886, 0.5223, 0.5113], ["Si", 0.5323, 0.1767, 0.6554]]}, "definitions": "The barrier for holes is the channel's valence edge less the insulator's, and that for electrons is the insulator's conduction edge less the channel's. By our own rule, the glass's valence edge passes over one filled level for every 20 anions, which in oxides usually puts it 0.2 to 0.7 eV under the highest, and with nitrogen can put it further. Its conduction edge passes over up to as many empty levels that are spread over fewer than ten atoms.", "notes_on_the_results": {"why_null": "Most of this design's stacks have no gap, so charge can cross their interfaces and pin the line-up. The mean barriers are left null, as are those of each stack with no gap."}, "run_times": ["r²SCAN and HSE06 on the channel's crystal in our DFT code (8 atoms): 26 s on 16 vCPUs (Intel Xeon).", "melt, quench and vibrations of the glass with PET-MAD, 6 runs (116 atoms): 4,463 to 4,695 s each on 4 vCPUs (AMD EPYC).", "r²SCAN relaxation of the glass in our DFT code, 6 runs (116 atoms): 132 to 743 s each on 16 vCPUs (AMD EPYC, Intel Xeon).", "levels of the glass in our DFT code, once with HSE06 and twice with dielectric-dependent PBE0, 6 runs (116 atoms): 223 to 407 s each on 16 vCPUs (AMD EPYC).", "melt and quench of the insulator on the channel with PET-MAD, 10 runs (220 atoms): 550 to 1,349 s each on 16 vCPUs (AMD EPYC, Intel Xeon).", "r²SCAN relaxation of the stack in our DFT code, 10 runs (220 atoms): 84 to 249 s each on 16 vCPUs (AMD EPYC, Intel Xeon)."]}